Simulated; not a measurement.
{"formula": "C8H11N5O4", "space_group": "P-1", "property": "spin–orbit splittings at the band edges", "method": {"name": "r²SCAN with spin–orbit coupling", "program": "dft", "known_error": "In our tests on 11 semiconductors with no atom heavier than tellurium, r²SCAN's split-off energies were typically 5% under the measured ones (in Carrier and Wei, arXiv:cond-mat/0403409), while its gaps are usually too narrow, and its spin splittings have had only one test against measurement (Sakano et al., arXiv:1205.3005)."}, "notes": ["The bands, and so the gap, were made self-consistent with spin–orbit coupling, with no atom moved.", "The crystal has an inversion, which with time reversal keeps every level twofold, so no band's spins are split.", "Coordinates of k are in the reciprocal axes of the conventional cell.", "The remaining notes are on the crystal's structure and ground state.", "In a crystal of molecules, the gap in r²SCAN+rVV10 was typically 35 to 45% narrower than by G₀W₀ in our tests."], "values": {"r²SCAN_gap_without_the_coupling_eV": 3.57, "r²SCAN_gap_with_the_coupling_eV": 3.57, "valence_top_at": "zone-boundary point k = (0.5, 0.5, −0.5)", "conduction_bottom_at": "near k = (0, 0.25, 0.25)", "valence_spin_splitting_meV": 0, "valence_spin_splitting_coefficient_α_eV_Å": 0, "conduction_spin_splitting_meV": 0, "conduction_spin_splitting_coefficient_α_eV_Å": 0}, "structure": {"cell": {"a": 6.954, "b": 8.035, "c": 9.047, "alpha": 97.55, "beta": 99.72, "gamma": 94.16}, "sites": [["C", "2i", -0.0099, 0.0799, 0.189], ["C", "2i", 0.0827, 0.7596, 0.8519], ["C", "2i", 0.0931, 0.0473, 0.3193], ["C", "2i", 0.1592, 0.1557, 0.4673], ["C", "2i", 0.3071, 0.3386, 0.9711], ["C", "2i", 0.3305, 0.6209, 0.3312], ["C", "2i", 0.3544, 0.4705, 0.2245], ["C", "2i", 0.4493, 0.2099, 0.1652], ["H", "2i", 0.0405, 0.0239, 0.9033], ["H", "2i", 0.0111, 0.3334, 0.3941], ["H", "2i", 0.138, 0.9211, 0.321], ["H", "2i", 0.1836, 0.4507, 0.7928], ["H", "2i", 0.1757, 0.6218, 0.3405], ["H", "2i", 0.2264, 0.5812, 0.0388], ["H", "2i", 0.2604, 0.2491, 0.7456], ["H", "2i", 0.4166, 0.6177, 0.4429], ["H", "2i", 0.3744, 0.736, 0.2883], ["H", "2i", 0.4176, 0.9232, 0.6769], ["H", "2i", 0.4508, 0.0216, 0.8654], ["O", "2i", 0.0821, 0.6357, 0.7479], ["O", "2i", 0.0948, 0.3036, 0.4938], ["O", "2i", 0.1403, 0.7546, 0.99], ["O", "2i", 0.2697, 0.1009, 0.5674], ["N", "2i", 0.2442, 0.3458, 0.8266], ["N", "2i", 0.2884, 0.4738, 0.0751], ["N", "2i", 0.389, 0.2046, 0.0152], ["N", "2i", 0.4342, 0.3413, 0.2737], ["N", "2i", 0.4702, 0.9223, 0.7879]], "relaxed_in": "r²SCAN+rVV10", "starting_structure": "a measured one from the Crystallography Open Database"}, "ground_state": {"method": "r²SCAN+rVV10", "program": "dft", "energy_above_hull_meV_per_atom": 133, "magnetic_order": "none"}, "notes_on_the_results": {"notes": ["Without the coupling, neither edge is a threefold level that lies clear of the other bands, so no split-off energy is given.", "The remaining notes are on the crystal's structure and ground state.", "Its volume ends 8% smaller than in the measured structure from which it began. The calculation leaves out thermal and zero-point expansion."]}, "run_times": {"this_property": ["r²SCAN single point, 2 runs (56 atoms): 6 s (24 k-points) and 19 s (80 k-points) on 16 vCPUs (AMD EPYC).", "r²SCAN single point with band energies, 2 runs (56 atoms, 24 k-points): 13 s (bands at 38 k-points) and 23 s (bands at 107 k-points) on 16 vCPUs (AMD EPYC).", "r²SCAN+SOC single point with band energies (56 atoms, 24 k-points, with a search for the band edges over many further k-points): 24 s on 16 vCPUs (AMD EPYC).", "Together these used 23 vCPU-minutes."]}}